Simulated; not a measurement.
{"material": "P4₁2₁2 TeO₂(100) on Fm-3m Cu(111)", "what": "A dielectric film's permittivity, and the inverse capacitance of its ideal interface, calculated in r²SCAN+rVV10", "check_against_measurements": "The interface capacitance from this method failed its check against measurements, so it is only an ideal, abrupt interface's and shouldn't be taken for a real device's. On six measured capacitors it did worse than guessing, being about 60 m²/F too low for two of amorphous Al₂O₃, for which sapphire stood in, and from 7 too low to 9 too high for the others. The permittivities were far better than guessing, but also missed the bars that were set beforehand: the static one through a few crystals with soft modes, and the electronic one narrowly.", "cell": {"method": "Both lattices are from r²SCAN+rVV10 in VASP, and the electrode is strained to fit the film. This is the pair's smallest fit, whose faces needn't be those that would grow. The learned potential PET-MAD, with D3's dispersion, relaxed 32 placings and chose the endings and how the two lie. r²SCAN+rVV10 in our DFT code then relaxed the stack to 0.01 eV/Å, within any symmetry that it nearly had, and with the electrode's last 3 Å held where that potential left it. The DFT runs have no spin. It wasn't searched for unstable modes, and nothing tests whether the two would react.", "film": {"bulk_lattice_lengths_A": [4.776, 4.776, 7.6], "atoms": 120, "thickness_between_outer_atoms_A": 23.4, "plane_at_the_interface_before_relaxing": "2 Te"}, "electrode": {"bulk_lattice_lengths_A": [3.569, 3.569, 3.569], "atoms": 65, "thickness_between_outer_atoms_A": 8.5, "plane_at_the_interface_before_relaxing": "13 Cu", "strain_in_the_plane": "+5.0% and −3.6%"}, "shortest_distance_across": "2.07 Å, from the electrode's Cu to the film's O"}, "definitions": "The permittivity is along the film's normal. For a film of thickness t, 1/C per area is t/(ε ε₀) plus this one interface's inverse capacitance, and a capacitor's other interface adds its own. t counts from where the film would begin if all its atoms had the density of its middle, and each Å by which that plane is moved into the film adds 11.29/ε m²/F. A negative value only means that the film acts thinner than t. The added oxide thickness is the same quantity in Å of SiO₂. The electrode's imperfect screening is included. A small part of that, the Fermi level's rise within its bands, was worked out from its levels outside the program. Here t counts from 1.14 Å above the electrode's highest atom. Our DFT code's own output counts t from the input's dielectric_boundary, midway between the two sides, and lacks that small part, so it prints another value.", "with_relaxed_ions": {"method": "r²SCAN+rVV10, on 3×3 k-points with 0.15 eV of Gaussian smearing. A charged sheet over the film draws in 3×10¹² electrons per cm², and the values come from a straight line through the potential's change in the film. The ions relax in its field, at 0 K, with the film free along its normal and in shear but clamped in its plane. Constant forces cancel those that the first relaxation left.", "program": "Our DFT code (PAW, 500 eV)", "known_error": "The permittivity was a median of 4% from measurements at room temperature, on 39 crystals, but four of the five measured above 30 came out 18 to 110% too high. The inverse capacitance failed its check, and in trials on about 40 stacks a thicker film, a tighter relaxation or an electrode's finer k-mesh moved it by up to 0.8 m²/F, but for one that then fell into another structure.", "warnings": ["Some of these results are doubtful; see the notes after them."], "errors_from_the_lines_bend_and_any_leak_alone": {"permittivity": 0.4, "inverse_capacitance_m2_per_F": 0.1}, "static_permittivity": 21.3, "inverse_interface_capacitance_m2_per_F": -1.0, "added_oxide_thickness_A": -0.4, "notes_on_the_results": {"warnings": ["The gate stack's results may be inaccurate because the permittivity varies by 2.1% near the middle of the film. Use a thicker film of one material."]}}, "with_frozen_ions": {"method": "r²SCAN+rVV10, on 3×3 k-points with 0.15 eV of Gaussian smearing. A charged sheet over the film draws in 3×10¹² electrons per cm², and the values come from a straight line through the potential's change in the film. The ions are frozen.", "program": "Our DFT code (PAW, 500 eV)", "known_error": "The permittivity was 5% too high on average, against 36 measured crystals. This inverse capacitance wasn't compared with measurements. A k-mesh twice as fine moved it by up to 0.3 m²/F on ten electrodes. VASP repeated it within 0.5 on five of the six stacks that had a value in both codes.", "errors_from_the_lines_bend_and_any_leak_alone": {"permittivity": 0.02, "inverse_capacitance_m2_per_F": 0.1}, "electronic_permittivity": 5.03, "inverse_interface_capacitance_m2_per_F": -1.0, "added_oxide_thickness_A": -0.3}, "bulk_crystal": {"method": "The dielectric response of the film's bulk crystal in r²SCAN+rVV10, along the film's normal, at 0 K and in a fixed cell", "program": "our DFT code", "known_error": "Against measurements, the electronic value was 5% too high on average (41 crystals). The static one was a median of 5% off (43), but up to 60% too high where a mode is soft, and over three times too high in rutile.", "pressure_at_this_lattice_GPa": 0.4, "static_permittivity": 21.1, "electronic_permittivity": 5.02}, "structure": {"about": "As relaxed above. The first 120 atoms are the film's.", "cell_in_the_plane_A": [[4.776, 7.6], [-4.776, 7.6]], "symbols": "Te O O O O Te Te O O O O Te Te O O O O Te Te O O O O Te Te O O O O Te Te O O O O Te Te O O O O Te Te O O O O Te Te O O O O Te Te O O O O Te Te O O O O Te Te O O O O Te Te O O O O Te Te O O O O Te Te O O O O Te Te O O O O Te Te O O O O Te Te O O O O Te Te O O O O Te Te O O O O Te Cu Cu Cu Cu Cu Cu Cu Cu Cu Cu Cu Cu Cu Cu Cu Cu Cu Cu Cu Cu Cu Cu Cu Cu Cu Cu Cu Cu Cu Cu Cu Cu Cu Cu Cu Cu Cu Cu Cu Cu Cu Cu Cu Cu Cu Cu Cu Cu Cu Cu Cu Cu Cu Cu Cu Cu Cu Cu Cu Cu Cu Cu Cu Cu Cu", "positions_A": "-0.15 7.55 39.44; 3.11 6.49 39.27; 1.63 4.20 38.46; -0.72 9.16 38.72; 0.81 7.00 37.88; 2.19 5.60 37.47; -2.32 9.68 37.26; -1.18 11.04 36.65; 0.72 5.26 36.02; -1.69 8.21 36.21; 1.21 2.42 35.63; 0.10 3.82 34.99; -0.19 7.63 34.87; 3.41 6.24 34.35; 1.71 4.24 33.70; -0.71 9.06 33.74; 1.04 7.09 33.18; 2.24 5.73 32.66; -2.30 9.52 32.40; -1.14 10.91 31.86; 0.67 5.22 31.32; -1.73 8.07 31.32; 1.24 2.38 30.76; 0.10 3.79 30.22; -0.13 7.59 30.01; 3.50 6.18 29.47; 1.71 4.27 28.93; -0.69 9.01 28.90; 1.11 7.10 28.36; 2.26 5.70 27.82; -2.30 9.50 27.60; -1.16 10.91 27.05; 0.65 5.21 26.53; -1.74 8.07 26.49; 1.22 2.37 25.96; 0.10 3.79 25.42; -0.13 7.59 25.20; 3.52 6.17 24.67; 1.73 4.26 24.15; -0.70 9.00 24.07; 1.14 7.10 23.58; 2.28 5.69 23.04; -2.30 9.50 22.77; -1.14 10.89 22.24; 0.66 5.21 21.77; -1.77 8.04 21.68; 1.25 2.40 21.10; 0.13 3.84 20.59; -0.11 7.63 20.45; 3.70 6.12 19.81; 1.74 4.39 19.36; -0.76 8.91 19.26; 1.40 7.35 18.95; 2.25 5.84 18.26; -2.23 9.47 17.89; -0.80 10.83 17.75; 0.55 5.60 17.16; -1.73 8.26 16.59; 1.68 3.08 16.29; 0.05 4.13 16.04; 4.62 7.55 39.44; -1.67 6.49 39.27; 1.63 11.80 38.46; -0.72 1.56 38.72; -3.97 7.00 37.88; -2.59 5.60 37.47; 2.46 9.68 37.26; -1.18 3.44 36.65; 0.72 12.86 36.02; 3.09 8.21 36.21; 1.21 10.02 35.63; 0.10 11.42 34.99; 4.59 7.63 34.87; -1.36 6.24 34.35; 1.71 11.84 33.70; -0.71 1.46 33.74; -3.74 7.09 33.18; -2.54 5.73 32.66; 2.48 9.52 32.40; -1.14 3.31 31.86; 0.67 12.82 31.32; 3.04 8.07 31.32; 1.24 9.98 30.76; 0.10 11.39 30.22; 4.64 7.59 30.01; -1.28 6.18 29.47; 1.71 11.87 28.93; -0.69 1.41 28.90; -3.66 7.10 28.36; -2.52 5.70 27.82; 2.48 9.50 27.60; -1.16 3.31 27.05; 0.65 12.81 26.53; 3.03 8.07 26.49; 1.22 9.97 25.96; 0.10 11.39 25.42; 4.65 7.59 25.20; -1.25 6.17 24.67; 1.72 11.86 24.15; -0.70 1.39 24.06; -3.64 7.10 23.58; -2.50 5.69 23.04; 2.47 9.51 22.76; -1.14 3.29 22.24; 0.66 12.82 21.77; 3.00 8.07 21.64; 1.26 10.01 21.10; 0.12 11.44 20.59; 4.65 7.64 20.42; -1.05 6.11 19.81; 1.72 12.00 19.33; -0.75 1.30 19.14; -3.34 7.33 18.99; -2.48 5.84 18.25; 2.57 9.56 17.85; -0.84 3.34 17.67; 0.52 13.30 17.16; 3.00 8.46 16.43; 1.56 10.86 16.23; -0.09 11.79 16.21; -1.64 3.07 6.00; 2.71 9.23 8.02; 1.53 10.10 10.03; 2.91 10.40 12.02; 2.59 8.85 14.44; 0.20 4.83 6.00; -0.23 3.38 8.02; -1.41 4.26 10.01; -0.02 4.57 11.98; -0.46 2.99 13.89; 2.04 6.58 6.00; 1.61 5.14 8.02; 0.45 6.04 10.05; 1.87 6.34 12.05; 1.43 4.89 13.93; -2.37 5.41 6.00; 1.98 11.57 8.02; 0.83 12.46 10.04; -2.55 5.12 12.09; 1.85 11.21 14.10; -0.53 7.17 6.00; -0.96 5.72 8.02; -2.11 6.61 10.09; -0.71 6.95 12.18; -1.15 5.46 14.08; 1.30 8.92 6.00; 0.88 7.47 8.02; -0.27 8.37 10.12; 1.20 8.66 12.20; 0.73 7.17 14.16; -3.11 7.75 6.00; -3.53 6.31 8.02; 0.12 14.81 10.09; -3.19 7.50 12.18; -3.67 5.99 14.10; -1.27 9.50 6.00; -1.70 8.06 8.02; -2.82 8.94 10.06; -1.45 9.27 12.18; -1.85 7.80 14.54; 0.57 11.26 6.00; 0.14 9.81 8.02; -1.02 10.69 10.03; 0.41 10.97 12.03; -0.04 9.49 14.12; 0.94 2.49 6.00; 0.51 1.04 8.02; -0.64 1.93 10.05; 0.82 2.21 12.05; 0.37 0.71 14.14; -2.00 11.84 6.00; -2.43 10.40 8.02; 1.18 3.68 10.01; -2.21 11.58 11.99; -2.66 10.13 14.21; -0.17 13.60 6.00; -0.59 12.15 8.02; 3.03 5.45 10.03; -0.32 13.36 12.04; -0.81 11.84 13.90; 3.87 8.33 6.00; 3.45 6.89 8.02; 2.31 7.79 10.07; 3.71 8.12 12.16; 3.29 6.56 14.06"}, "run_times": ["structure search with the learned potential PET-MAD and D3 (185 atoms): 516 s on 16 vCPUs (AMD EPYC).", "r²SCAN+rVV10 relaxation of the stack in our DFT code (185 atoms): 795 s on 32 vCPUs (AMD EPYC).", "r²SCAN+rVV10 gating of the stack with frozen ions in our DFT code (185 atoms): 919 s on 32 vCPUs (AMD EPYC).", "r²SCAN+rVV10 gating of the stack with relaxed ions in our DFT code (185 atoms): 5,062 s on 60 vCPUs (Intel Xeon).", "r²SCAN+rVV10 dielectric response of the bulk crystal in our DFT code (12 atoms): 99 s on 16 vCPUs (AMD EPYC)."]}